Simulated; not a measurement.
{"formula": "Cu5Au", "space_group": "Cmmm", "property": "electric field gradients and quadrupole couplings", "method": {"name": "r²SCAN", "program": "dft", "known_error": "These runs use's own PAW data, which differ from the ground state's."}, "notes": ["The gradients are for atoms at rest. Vzz is the tensor's principal value of largest size. A coupling is the size of eQVzz/h, for the isotope's tabulated quadrupole moment Q (Stone, IAEA, INDC(NDS)-0833, 2021). A site's number counts its element's sites in the structure's order.", "Spin–orbit coupling is left out, which can move the gradients at and beside Au. In our tests it moved some heavy elements' by next to nothing, and Bi's in Bi₂Se₃ by over half."], "caution": "Some of these results are doubtful; see the notes after them.", "structure": {"cell": {"a": 3.688, "b": 11.039, "c": 3.689}, "sites": [["Cu", "2a", 0, 0, 0], ["Cu", "4i", 0, 0.3276, 0], ["Cu", "4j", 0, 0.1725, 0.5], ["Au", "2c", 0.5, 0, 0.5]], "relaxed_in": "r²SCAN", "starting_structure": "a calculated one from the Alexandria database"}, "values": {"sites": {"Cu1": {"Vzz_1e21_V_per_m2": 1.76, "asymmetry": 0.01, "isotope": "63Cu", "quadrupole_coupling_size_MHz": 9.39, "highest_NQR_line_MHz": 4.69}, "Cu2": {"Vzz_1e21_V_per_m2": 0.76, "asymmetry": 0.04, "isotope": "63Cu", "quadrupole_coupling_size_MHz": 4.05, "highest_NQR_line_MHz": 2.03}, "Cu3": {"Vzz_1e21_V_per_m2": 0.67, "asymmetry": 0.09, "isotope": "63Cu", "quadrupole_coupling_size_MHz": 3.58, "highest_NQR_line_MHz": 1.79}, "Au": {"Vzz_1e21_V_per_m2": -0.59, "asymmetry": 0.53, "Vzz_axis": "along b", "isotope": "197Au", "quadrupole_coupling_size_MHz": 7.8, "highest_NQR_line_MHz": 4.08}}}, "ground_state": {"method": "r²SCAN", "program": "dft", "energy_above_hull_meV_per_atom": 8, "magnetic_order": "none"}, "notes_on_the_results": {"notes": ["At Au, a coarser mesh of k-points changes the gradient by 24%.", "By Löwdin's projections in the DFT code, Au's d orbitals hold 9.74 electrons, and dxy + dx²−y² − (dxz + dyz)/2 − dz² is 0.00, with z along the axis of Vzz. These counts move charge from anions to cations, so they compare only between sites with like neighbours, and to about 0.03 electron. A positive imbalance makes Vzz more positive, but uneven p orbitals, which aren't counted, often outweigh it.", "The gradient at Au is less sure than the known error says. Those of linear gold(I) were 11 to 38% too small, and those of square-planar gold(III) up to 1.9 mm/s off, most of all where the measured one is near zero.", "At Cu1, Cu2 and Cu3, a coarser mesh of k-points may change the gradient by up to a quarter, or by 0.04 × 10²¹ V/m² where it is small."]}, "run_times": {"this_property": ["r²SCAN single point with electric field gradients (6 atoms, 5,346 k-points): 1.9 min on 4 vCPUs (Intel Xeon).", "r²SCAN single point with electric field gradients on a coarser k-mesh as a check (6 atoms, 2,304 k-points): 14 s on 4 vCPUs (Intel Xeon).", "r²SCAN single point (6 atoms, 1,200 k-points): 33 s on 4 vCPUs (AMD EPYC).", "Together these used 11 vCPU-minutes."]}}